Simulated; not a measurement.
{"formula": "Sc2AlGe2", "space_group": "Immm", "property": "electric field gradients and quadrupole couplings", "method": {"name": "r²SCAN", "program": "dft", "known_error": "In our tests on 74 crystals, 83 quadrupole couplings of various elements lay typically 10% from the measured ones, and within 25% four times in five, though small ones can be far off."}, "notes": ["The gradients are for atoms at rest. Vzz is the tensor's principal value of largest size. A coupling is the size of eQVzz/h, for the isotope's tabulated quadrupole moment Q (Stone, IAEA, INDC(NDS)-0833, 2021)."], "caution": "Some of these results are doubtful; see the notes after them.", "values": {"sites": {"Sc": {"Vzz_1e21_V_per_m2": -1.25, "asymmetry": 0.07, "isotope": "45Sc", "quadrupole_coupling_size_MHz": 6.66, "highest_NQR_line_MHz": 1.43}, "Al": {"Vzz_1e21_V_per_m2": -1.83, "asymmetry": 0.86, "Vzz_axis": "along c", "isotope": "27Al", "quadrupole_coupling_size_MHz": 6.47, "highest_NQR_line_MHz": 1.75}, "Ge": {"Vzz_1e21_V_per_m2": 10.0, "asymmetry": 0.6, "isotope": "73Ge", "quadrupole_coupling_size_MHz": 47.6, "highest_NQR_line_MHz": 7.69}}}, "structure": {"cell": {"a": 3.941, "b": 5.793, "c": 8.087}, "sites": [["Sc", "4i", 0, 0, 0.2894], ["Al", "2b", 0, 0.5, 0.5], ["Ge", "4g", 0, 0.2841, 0]], "relaxed_in": "r²SCAN", "starting_structure": "a calculated one from the Alexandria database"}, "ground_state": {"method": "r²SCAN", "program": "dft", "energy_above_hull_meV_per_atom": 24, "magnetic_order": "none"}, "notes_on_the_results": {"notes": ["By Löwdin's projections, Al's p orbital along the axis of Vzz holds 0.99 electrons, and the two across it 0.67 each on average. These counts move charge from anions to cations, so they compare only between sites with like neighbours, and to about 0.03 electron. In our tests such counts followed large changes of a gradient, but not always those of about 10%.", "At Sc and Ge, a coarser mesh of k-points may change the gradient by up to a quarter, or by 0.04 × 10²¹ V/m² where it is small.", "Where the asymmetry is near 1, Vzz's sign and axis say little.", "The remaining notes are on the crystal's structure and ground state.", "Another structure of this formula, one built by analogy with a form of Sc₂AlSi₂, in space group P4/mbm, lies 12 meV per atom below the crystal."]}, "run_times": {"this_property": ["r²SCAN single point with electric field gradients (5 atoms, 4,608 k-points): 9 s on 16 vCPUs (AMD EPYC).", "r²SCAN single point with electric field gradients (5 atoms, 2,048 k-points): 29 s on 4 vCPUs (Intel Xeon).", "r²SCAN single point (5 atoms, 1,080 k-points): 26 s on 4 vCPUs (Intel Xeon).", "Together these used 6.1 vCPU-minutes."]}}